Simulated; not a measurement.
{"property": "core-level binding energies and their shifts (XPS)", "surface": "hydroxylated anatase TiO₂(001), with 4.7 terminal OH per nm²", "species": "What this step leaves on the surface.", "step": "First ligand exchange, on hydroxylated anatase TiO₂(001), with 4.7 terminal OH per nm²: Si₂Cl₆ binds at O–H and loses Cl as HCl", "equation": "O–H* + Si₂Cl₆ → O–Si(SiCl₃)Cl₂* + HCl", "notation": "A star marks what is bound to the surface. SiCl₃ is trichlorosilyl.", "molecules": ["Si₂Cl₆, hexachlorodisilane (HCDS)", "HCl, hydrogen chloride"], "structure_from": "r²SCAN+rVV10 in our DFT code relaxed it, after a search with a learned potential. In that functional the step's energy is -0.65 eV, where a negative one is downhill. That doesn't show that the step occurs, and the product may have lower forms.", "series": ["Core levels after a step on several surfaces: Si₂Cl₆ binds at X–H and loses Cl as HCl, changing the surface", "Core levels after a step on hydroxylated anatase TiO₂(001), with 4.7 terminal OH per nm²: a precursor of Si binds at O–H and loses Cl as HCl, changing the rest of the precursor"], "slab": "The slab was cut from the bulk crystal, with 4 trilayers, of which the lowest 2 are held. Split water has opened every third row of its Ti–O–Ti bridges, at places that were sought with the learned potential PET-MAD and ranked in r²SCAN+rVV10. Its back has the same ending, which is held too. Here its cell has 78 O, 36 Ti, 11 H, 2 Si and 5 Cl in all, on 1.28 nm², which makes 0.78 of the added species per nm². The spacing of the opened rows is this cell's, and the slab leaves out the real clean face's reconstruction. One OH in six gives no hydrogen bond.", "definition": "A binding energy is the energy that takes one electron out of that atom's core shell, with the other electrons relaxed and the nuclei held, as in the main line of an X-ray photoelectron spectrum (XPS). It counts from the clean face's vacuum level, with the substrate's own lines held where they are on the clean face, as spectra are aligned in practice. A measured spectrum counts from the sample's Fermi level, and so lies several eV lower, so it's the distances between the lines here, the substrate's included, that compare with one. A shift is this line less the other, so that a positive one is a higher binding energy. Its initial-state part is the change in the depth of the shell's Kohn–Sham level without a hole, and its final-state part is the rest, which is negative where the hole is better screened. Satellites, multiplets and vibrations are left out.", "method": "Plane-wave PAW DFT in VASP 6.6.1, in r²SCAN, HSE06 and PBEsol, all on that one structure, with a cutoff of 450 eV, real-space projectors, Gaussian smearing of 0.05 eV, a shifted 2×2 mesh, and the Coulomb kernel cut off across the vacuum. The PAW files are O, Ti_sv, H, Si_GW and Cl_GW. Each energy is the difference of two self-consistent total energies, with and without the hole (ΔSCF). The hole is spherical and has no spin, and the rest of the core is frozen. The runs have no spin. The electron leaves the slab. Our own classical correction turns the thin slab, with a hole in every cell, into a thick solid with one hole. It treats the hole as a charge in a layered dielectric (after Komsa and Pasquarello, Phys. Rev. Lett. 110, 095505, 2013), whose permittivity is the slab's own answer to a field in r²SCAN. With a hole the bands' fillings are held, with few or no empty bands, so VASP's warnings of too few bands and of their order are expected. The energy is minimised until a step gains under 3 meV, or for at most 16 steps (twice, if those still gain over 30), in PBEsol from the ground state's orbitals, and then in each other functional from the last one's. That aims at the state which grows out of the ground state, though where the hole pulls an empty level down, electrons can drift into it. HSE06 took one point of that mesh, plus r²SCAN's change from there to the whole mesh. Charges are Bader's, from critic2, and count the hole's own. They're only a rough guide to a shift, since a hole makes its atom's basin swell, and the border between two atoms of one element moves easily. So a species' gain of Bader electrons overstates what the hole draws from the slab, most of all where its atom is bonded to the surface. A bond here is a distance within about 0.4 Å of the sum of two covalent radii. For H that is 0.3 Å, so a line's fragment may be named without an H that bridges to the surface.", "scale": "The calculation gives only differences, so each functional is made to match one measured line of each element, which no shift depends on: Si 2p3/2 at 107.1 eV in SiH4 gas (our estimate from the 107.3 eV that Ozaki et al., 2016 give for Si 2p, which we take for the doublet's centre); Cl 2p3/2 at 207.39 eV in HCl gas (as given by Beach, 1985); O 1s at 539.9 eV in H2O gas (as given by Ozaki et al., 2016); Ti 2p3/2 at 453.8 eV from the Fermi level in titanium (as given by the X-Ray Data Booklet), with HSE06 made to match r²SCAN on TiCl4 gas instead. ", "known_errors": "Our lab check was on OH, water and small molecules on oxides, half of them on TiO₂. r²SCAN missed 14 measured shifts between two lines of one element in one sample by 0.30 eV on average, or 11% of their mean size (HSE06 by 0.31 eV and PBEsol by 0.29 eV), and by 1.1 at most, and had the right sign in 14 of the 14 of 0.2 eV or more. It missed 4 distances between lines of unlike elements by 0.34 eV on average, or 0.16% (HSE06 by 0.26 eV and PBEsol by 0.53 eV), and by 0.5 at most. That met our own marks. It had no case like this one, with such a species on this sort of substrate, so these values' errors may be larger. The scale of Ti is set in a metallic crystal, and carries over to other materials less well. On such scales r²SCAN's binding energies of gases were off from measurements by -0.1 to +0.1 eV for Sn, -1.2 to -0.3 eV for Ti, -1.1 to -0.3 eV for Cr, +0.3 to +0.4 eV for Fe and +0.2 to +0.9 eV for Co (at most 0.3%), and no other element was tested. A distance between such a line and another element's has that error too, and shifts between like compounds should be surer. On the molecules by which we chose the PAW files, r²SCAN's shifts differed on average from those of all-electron PySCF, whose whole core relaxes, by 0.18 eV for Si (7%; 6 molecules; 0.11 eV in the final-state part alone), 0.09 eV for Cl (3%; 7 molecules; 0.03 eV in the final-state part alone), 0.03 eV for O (2%; 8 molecules; 0.05 eV in the final-state part alone) and 0.09 eV for Ti (3%; 3 molecules; 0.10 eV in the final-state part alone). In tests on a few insulators and semiconductors, a line moved by 0.03 eV on average and 0.16 at most with the holes twice as far apart, at the same coverage (21 holes, in PBEsol); by 0.03 eV on average and 0.10 at most with a thicker slab (9 holes, in PBEsol); by 0.01 eV on average and 0.08 at most with a finer k-mesh (15 holes, in PBEsol); by 0.03 eV on average and 0.13 at most with a cutoff of 600 eV and exact projectors (9 holes, in r²SCAN). Between our thin slabs of one compound, the distance of the substrate's own lines from each other varies by up to about 0.4 eV (0.7 in SrTiO₃). No shift of a surface species from a free molecule was checked against measurements, and such a one also has the error of the face's vacuum level. The lines are for this coverage, and include the field of the species in the other cells. In three PBEsol tests outside metals, a quarter of the coverage moved a line by 0.14 to 0.37 eV, or 14 to 27% of the species' change to the vacuum level. A line also depends on its structure: bonds 0.02 Å shorter moved one molecule's Hf 4f by 0.22 eV.", "doubts_on_the_structure": ["Each line's atom is described by its bonds in the structure that was used."], "substrate": {"about": "Its own lines are of a hole on one atom near the clean slab's middle, which is only 5 Å under its outermost atoms, moved by their initial-state shifts to the mean of that element's atoms there.", "binding_energy_eV": {"Ti 2p3/2": {"r²SCAN": 463.5, "HSE06": 463.84, "PBEsol": 463.03}, "O 1s": {"r²SCAN": 535.65, "HSE06": 535.76, "PBEsol": 535.69}}, "standard_deviation_of_those_atoms'_levels_in_r²SCAN_eV": {"Ti": 0.06, "O": 0.12}, "electronic_permittivity_in_the_slab's_middle_in_r²SCAN": 5.6, "change_of_the_vacuum_level_from_the_clean_face's_in_r²SCAN_eV": 0.31}, "lines": [{"line": "Si 2p3/2", "atom": "Si1", "which_is": "Si in Cl5Si2, bonded to 2 Cl and Si, and to O of the surface", "atoms_like_it_with_itself": 1, "bond_lengths_ang": {"Cl": [2.03, 2.04], "Si": [2.35], "surface O": [1.62]}, "height_over_the_clean_face's_outermost_heavy_atom_ang": 1.7, "binding_energy_eV": {"r²SCAN": 107.75, "HSE06": 107.89, "PBEsol": 107.59}, "shifts": [{"from": "free Si2Cl6's Si bonded to 3 Cl and Si", "eV": {"r²SCAN": -1.43, "HSE06": -1.41, "PBEsol": -1.46}, "initial-state_part_in_r²SCAN_eV": -0.49, "final-state_part_in_r²SCAN_eV": -0.94}], "in_r²SCAN": {"bader_charge_without_and_with_the_hole_e": [2.34, 1.69], "species'_gain_of_bader_electrons_with_the_hole": 0.25, "correction_for_the_hole's_images_already_included_eV": 2.94}}, {"line": "Cl 2p3/2", "atom": "Cl2", "which_is": "Cl in Cl5Si2, bonded to Si", "atoms_like_it_with_itself": 5, "bond_lengths_ang": {"Si": [2.04]}, "height_over_the_clean_face's_outermost_heavy_atom_ang": 4.3, "binding_energy_eV": {"r²SCAN": 205.32, "HSE06": 205.34, "PBEsol": 205.26}, "shifts": [{"from": "free Si2Cl6's Cl bonded to Si", "eV": {"r²SCAN": -1.14, "HSE06": -1.12, "PBEsol": -1.16}, "initial-state_part_in_r²SCAN_eV": -0.29, "final-state_part_in_r²SCAN_eV": -0.85}], "in_r²SCAN": {"bader_charge_without_and_with_the_hole_e": [-0.73, 0.03], "species'_gain_of_bader_electrons_with_the_hole": 0.09, "range_of_the_like_atoms'_initial-state_shifts_from_this_one_eV": [-0.09, 0.14], "correction_for_the_hole's_images_already_included_eV": 3.19}}, {"line": "Si 2p3/2", "atom": "Si3", "which_is": "Si in Cl5Si2, bonded to 3 Cl and Si", "atoms_like_it_with_itself": 1, "bond_lengths_ang": {"Cl": [2.04, 2.04, 2.04], "Si": [2.35]}, "height_over_the_clean_face's_outermost_heavy_atom_ang": 2.2, "binding_energy_eV": {"r²SCAN": 108.08, "HSE06": 108.22, "PBEsol": 107.91}, "shifts": [{"from": "free Si2Cl6's Si bonded to 3 Cl and Si", "eV": {"r²SCAN": -1.1, "HSE06": -1.07, "PBEsol": -1.14}, "initial-state_part_in_r²SCAN_eV": -0.16, "final-state_part_in_r²SCAN_eV": -0.94}], "in_r²SCAN": {"bader_charge_without_and_with_the_hole_e": [2.12, 1.37], "species'_gain_of_bader_electrons_with_the_hole": 0.1, "correction_for_the_hole's_images_already_included_eV": 3.02}}, {"line": "O 1s", "atom": "O4", "which_is": "surface O bonded to Ti, and to Si of the species", "atoms_like_it_with_itself": 1, "bond_lengths_ang": {"Ti": [1.87], "species Si": [1.62]}, "hydrogen_bonds": ["accepted from O, 1.69 Å from the H"], "height_over_the_clean_face's_outermost_heavy_atom_ang": 0.1, "binding_energy_eV": {"r²SCAN": 536.72, "HSE06": 536.76, "PBEsol": 536.75}, "shifts": [{"from": "the substrate's own line", "eV": {"r²SCAN": 1.07, "HSE06": 1.0, "PBEsol": 1.06}, "initial-state_part_in_r²SCAN_eV": 0.17, "final-state_part_in_r²SCAN_eV": 0.9}], "in_r²SCAN": {"bader_charge_without_and_with_the_hole_e": [-1.42, -0.85], "correction_for_the_hole's_images_already_included_eV": 2.73}}], "agreement_of_the_functionals": {"shifts_whose_sign_they_agree_on": 4, "shifts_whose_sign_they_disagree_on": 0, "their_mean_span": "0.06 eV, or 5% of the shifts' mean size"}, "clean_face's_top_atoms'_binding_energies_in_r²SCAN_eV": ["O bonded to H and Ti, 0.1 Å deep: 536.17", "O bonded to H and Ti, 0.1 Å deep: 536.97", "O bonded to 2 Ti, 0.9 Å deep: 535.73", "O bonded to 3 Ti, 1.9 Å deep: 535.79", "O bonded to 3 Ti, 3.5 Å deep: 535.63"], "structure": {"about": "In Å, with z along the outward normal. The atoms with lines are numbered, and the rest of the species and the slab's nearest atoms follow.", "cell_ang": [[11.325, 0.0, 0.0], [0.0, 11.325, 0.0], [0.0, 0.0, 26.0]], "atoms": ["Si1 0.00 0.00 0.00", "Cl2 0.03 2.37 2.57", "Si3 0.02 2.28 0.53", "O4 -0.01 -0.39 -1.58", "Cl -1.64 3.26 -0.14", "Cl 1.68 3.25 -0.16", "Cl -1.66 -0.79 0.87", "Cl 1.67 -0.82 0.84", "H 0.05 -2.07 -1.75", "Ti 0.01 0.47 -3.24", "O 0.20 -3.02 -1.90", "O 0.00 2.15 -2.74", "O -1.89 0.15 -3.62", "O 1.89 0.16 -3.64", "H 2.56 -3.05 -1.51", "O 3.75 2.19 -2.62", "O -3.73 2.19 -2.65", "H 3.88 -1.52 -1.73", "O 4.05 -0.54 -1.79", "H -3.76 -2.11 -1.70"]}, "run_times": ["the ground state of a slab in VASP, in PBEsol and then r²SCAN, with its answer to a field (132 atoms): 1,832 s on 16 vCPUs (AMD EPYC).", "the ground state of a slab in VASP, in PBEsol and then r²SCAN and then HSE06 (132 atoms): 4,738 s on 16 vCPUs (AMD EPYC).", "a core hole of a slab in VASP, in PBEsol and then r²SCAN, 4 runs (132 atoms): 651 to 869 s each on 16 vCPUs (AMD EPYC, Intel Xeon).", "a core hole of a slab in VASP, in PBEsol and then r²SCAN and then HSE06, 4 runs (132 atoms): 2,504 to 3,756 s each on 16 vCPUs (AMD EPYC, Intel Xeon)."]}